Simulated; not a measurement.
{"formula": "Tl3Br2Cl", "space_group": "Immm", "property": "electric field gradients and quadrupole couplings", "method": {"name": "r²SCAN+rVV10", "program": "dft", "known_error": "In our tests on 74 crystals, 83 quadrupole couplings of various elements lay typically 10% from the measured ones, and within 25% four times in five, though small ones can be far off."}, "notes": ["The gradients are for atoms at rest. Vzz is the tensor's principal value of largest size. A coupling is the size of eQVzz/h, for the isotope's tabulated quadrupole moment Q (Stone, IAEA, INDC(NDS)-0833, 2021). A site's number counts its element's sites in the structure's order.", "Spin–orbit coupling is left out, which can move the gradients at and beside Tl. In our tests it moved some heavy elements' by next to nothing, and Bi's in Bi₂Se₃ by over half.", "We haven't compared a gradient at Tl1 and Tl2 with measurement, so the known error doesn't cover it.", "The remaining notes are on the crystal's structure and ground state.", "Without spin–orbit coupling, the gap in r²SCAN+rVV10 of a halide of Tl or Pb is typically about 10% too narrow.", "With spin–orbit coupling a gap in r²SCAN+rVV10 is usually too narrow, so it needn't be nearer the real one than the gap without."], "structure": {"cell": {"a": 4.619, "b": 6.529, "c": 13.801}, "sites": [["Tl", "2a", 0, 0, 0], ["Tl", "4i", 0, 0, 0.3418], ["Br", "4j", 0.5, 0, 0.1701], ["Cl", "2d", 0.5, 0, 0.5]], "relaxed_in": "r²SCAN+rVV10", "starting_structure": "a calculated one from the Alexandria database"}, "values": {"sites": {"Tl1": {"Vzz_1e21_V_per_m2": 4.89, "asymmetry": 0.14}, "Tl2": {"Vzz_1e21_V_per_m2": -2.14, "asymmetry": 0.3}, "Br": {"Vzz_1e21_V_per_m2": 0.46, "asymmetry": 0.37, "isotope": "79Br", "quadrupole_coupling_size_MHz": 3.46, "highest_NQR_line_MHz": 1.77}, "Cl": {"Vzz_1e21_V_per_m2": -0.43, "asymmetry": 0.5, "Vzz_axis": "along c", "isotope": "35Cl", "quadrupole_coupling_size_MHz": 0.848, "highest_NQR_line_MHz": 0.441}}}, "ground_state": {"method": "r²SCAN+rVV10", "program": "dft", "energy_above_hull_meV_per_atom": 38, "magnetic_order": "none"}, "notes_on_the_results": {"notes": ["By Löwdin's projections, Cl's p orbital along the axis of Vzz holds 1.82 electrons, and the two across it 1.81 each on average. These counts move charge from anions to cations, so they compare only between sites with like neighbours, and to about 0.03 electron. In our tests an imbalance of under 0.2 electron followed the gradient poorly."]}, "run_times": {"this_property": ["r²SCAN+rVV10 single point with electric field gradients (6 atoms, 192 k-points): 16 s on 4 vCPUs (Intel Xeon).", "r²SCAN+rVV10 single point (6 atoms, 192 k-points): 23 s on 4 vCPUs (Intel Xeon).", "Together these used 2.6 vCPU-minutes."]}}